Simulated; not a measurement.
{"formula": "AgMg2InTe4", "space_group": "I-42m", "property": "point defect", "of": {"defect": "Mg on Ag's site"}, "method": {"name": "r²SCAN+rVV10 supercell at one k-point, searched from several starting structures in PBEsol, corrected for its size, and set against HSE06's band edges", "program": "VASP 6.6.1, with our DFT code for the band edges and the permittivity, and pydefect 0.10.1 for the correction", "known_error": "This sort of defect wasn't checked systematically, but donors' levels deeper than 0.1 eV were 0.4 eV from measured ones on average, and anion vacancies' 0.6 eV; formation energies were 0.5 eV off for Schottky and Frenkel pairs, nearly all in halides, and a like calculation of neutral oxygen vacancies was 0.8 eV off."}, "notes": ["Charges from +1 to −1 were calculated, in a supercell of 48 atoms whose images lie 12.1 Å apart. There, at one mean-value k-point, away from Γ, VASP relaxed eleven defect structures with PBEsol, and then, with r²SCAN+rVV10, the best at each charge that the defect held. A relaxation stops, often at its first step in the second functional, once it is predicted to gain under 4 meV more in the first or 8 meV in the second, and that gain is counted. One that runs out of steps may have up to 50 meV left. The size correction (after Kumagai and Oba) uses a static permittivity of 8.8 to 9.1 by axis.", "Only the nearest neighbours are listed, so longer bonds may be left out.", "The remaining notes are on the crystal's structure and ground state.", "r²SCAN+rVV10 puts Cu's and Ag's filled d levels too high, so such a compound's gap is typically 0.6 to 1.1 eV too narrow, and can close.", "With spin–orbit coupling a gap in r²SCAN+rVV10 is usually too narrow, so it needn't be nearer the real one than the gap without."], "caution": "Some of these results are doubtful; see the notes after them.", "values": {"host_band_gap_eV": 2.06, "stable_charges": [1, 0], "further_charges_may_be_stable": true, "transition_levels": [{"charges": "+1/0", "above_valence_band_eV": null, "below_conduction_band_eV": null}], "formation_energy_with_fermi_level_at_valence_band_top_eV": {"+1": -0.89, "0": null, "-1": 3.2}, "formation_energy_with_fermi_level_in_mid_gap_eV": 0.14, "growth_for_these_energies": {"favours_the_defect": "most", "chemical_potentials_from_elements_at_0_K_eV": {"Mg": -1.64, "Ag": 0.0}, "in_equilibrium_with": ["the phases into which the crystal would decompose, in its place", "elemental Ag", "solid AgInTe₂ from the Materials Project", "solid MgIn₂Te₄ from the Materials Project"]}, "opposite_growth": {"chemical_potentials_from_elements_at_0_K_eV": {"Mg": -1.97, "Ag": -0.08}, "in_equilibrium_with": ["the phases into which the crystal would decompose, in its place", "solid MgTe from the Materials Project", "solid Ag₂Te from the Materials Project", "solid MgTe₂ from the Materials Project"], "adds_to_formation_energy_eV": 0.25}, "unpaired_electrons": {"+1": 0, "0": 1}}, "structure": {"cell": {"a": 6.484, "c": 12.718}, "sites": [["Ag", "2a", 0, 0, 0], ["Mg", "4d", 0, 0.5, 0.25], ["In", "2b", 0, 0, 0.5], ["Te", "8i", 0.2496, 0.2496, 0.1259]], "relaxed_in": "r²SCAN+rVV10", "starting_structure": "a calculated one from the Alexandria database"}, "ground_state": {"method": "r²SCAN+rVV10", "program": "our DFT code", "energy_above_hull_meV_per_atom": 9, "magnetic_order": "none"}, "notes_on_the_results": {"notes": ["Aligned by the mean electrostatic potential, HSE06's valence-band top lies 0.29 eV below r²SCAN+rVV10's, and its conduction-band bottom 0.13 eV above r²SCAN+rVV10's, whose gap is 1.64 eV with the supercell's settings. These values leave out spin–orbit coupling, which narrows the ground state's gap by 0.22 eV. Unless it is said below, a deep level stays put while those edges move, so its depth changes by that edge's shift.", "It isn't known whether the defect can turn negative.", "At a charge of +1, it has 4 Te at 2.79 Å, where Ag had 4 Te at 2.79 Å. At a charge of 0 the defect has the localised electron. 36% of its orbital is on one In, with 47% in all on four Te nearby. The In's 4 bonds to Te, of 2.79 to 2.85 Å, lengthen by 0.14 Å.", "At a charge of −1 it or the atoms near it can rearrange, but the best such structure that was found misses being stable by 0.15 eV where it comes nearest: it has 4 Te at 2.70 to 2.82 Å, where Ag had 4 Te at 2.79 Å, and one In atom has moved 1.9 Å off its site.", "These energies put the crystal 9 meV per atom above its competing phases of other formulas, which is within the functional's error, so it is taken as level with them, which narrows the chemical potentials' range or fixes them.", "The following capture's numbers are only for information, and aren't settled, since the energy of one of its two charges isn't. At a charge of 0 the defect can capture a hole from the valence-band top, which frees 1.89 eV. The atoms then move, by 4.3 amu^½ Å in mass-weighted distance, and give 0.37 eV to phonons, so the emission peaks at 1.52 eV. Of that relaxation, 0.05 eV is the correction for the cell's size, mostly for the ions' polarisation beyond it. The motion and its forces are only those within the cell. By the forces that set off that motion, the phonons' mean energy is 18 meV, and so the Huang–Rhys factor is 20. That makes the band 0.19 eV wide at half its height in the cold, and 0.33 eV at 300 K. The two states' parabolas cross 1.6 eV up, which is the classical barrier to capture without light. Any error in HSE06's gap passes into these energies.", "At a charge of −1 the extra electrons spread widely from each of the search's usual starting structures that settled in PBEsol, whose conduction band lies too low. So four distorted starting structures were relaxed again at a k-point where that band lies 0.13 eV higher. The lowest structure that kept those electrons localised was relaxed in r²SCAN+rVV10 at the usual k-point, and kept them there too.", "At a charge of 0 the electron is loosely trapped. In our tests such ones came out up to 1.1 eV deeper than in HSE06, so that charge's energy and levels aren't settled.", "These numbers aren't settled, and are only for information. With the Fermi level at the valence-band top, the formation energy came out at 1.00 eV at a charge of 0. A localised carrier's energy is from an orbital of the distorted cell without it, and moves with its band edge from r²SCAN to HSE06. Counted from the valence-band top, the runs put the level (+1/0) at 1.89 eV.", "With the Fermi level less than 0.89 eV above the valence-band top its energy is below zero, so it would form until it had pushed the Fermi level back."]}, "run_times": {"this_property": ["Our DFT code, r²SCAN single point, 2 runs (8 atoms): 8 s (32 k-points) and 9 s (147 k-points) on 4 vCPUs.", "Our DFT code, r²SCAN single point with band energies, 3 runs (8 atoms): from 5 s (32 k-points, bands at 3 k-points) to 9 s (32 k-points, bands at 39 k-points) on 4 vCPUs, summing to 22 s.", "Our DFT code, HSE06 single point with band energies (8 atoms, 32 k-points, bands at 1 k-point): 38 s on 16 vCPUs (AMD EPYC).", "Our DFT code, r²SCAN DFPT Γ-point phonons, permittivity and Born charges with their ground state (8 atoms, 75 k-points, 7×7×7 k-mesh for the density and further k-points of its own for the field's response): 67 s on 16 vCPUs (AMD EPYC).", "pydefect, finite-size charge corrections, 15 runs: 2 to 3 s each on 4 vCPUs, summing to 36 s.", "Its runs, timed or not, include those on the perfect crystal, and any on an element, but not those behind its hull of competing phases."]}}